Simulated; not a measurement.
{"formula": "Ca2BiInO6", "space_group": "R-3", "property": "spin–orbit splittings at the band edges", "method": {"name": "r²SCAN with spin–orbit coupling", "program": "dft", "known_error": "In our tests on 11 semiconductors with no atom heavier than tellurium, r²SCAN's split-off energies were typically 5% under the measured ones (in Carrier and Wei, arXiv:cond-mat/0403409), while its gaps are usually too narrow, and its spin splittings have had only one test against measurement (Sakano et al., arXiv:1205.3005)."}, "notes": ["The bands, and so the gap, were made self-consistent with spin–orbit coupling, with no atom moved.", "The crystal has an inversion, which with time reversal keeps every level twofold, so no band's spins are split.", "Coordinates of k are in the reciprocal axes of the conventional cell.", "The remaining notes are on the crystal's structure and ground state.", "The gap of an oxide of Zn, Cd, In or tetravalent Sn in r²SCAN is often half the real one."], "structure": {"cell": {"a": 5.766, "c": 14.188}, "sites": [["Ca", "6c", 0, 0, 0.2281], ["Bi", "3a", 0, 0, 0], ["In", "3b", 0, 0, 0.5], ["O", "18f", 0.0183, 0.4055, 0.7549]], "relaxed_in": "r²SCAN", "starting_structure": "a calculated one, made by putting other elements into a structure from the Materials Project or the Crystallography Open Database and relaxing it with the learned potential PET-OMat"}, "values": {"r²SCAN_gap_without_the_coupling_eV": 1.72, "r²SCAN_gap_with_the_coupling_eV": 1.74, "valence_top_at": "zone-boundary point k = (0, 0.5, 1)", "conduction_bottom_at": "Γ", "valence_spin_splitting_meV": 0, "valence_spin_splitting_coefficient_α_eV_Å": 0, "conduction_spin_splitting_meV": 0, "conduction_spin_splitting_coefficient_α_eV_Å": 0}, "ground_state": {"method": "r²SCAN", "program": "dft", "energy_above_hull_meV_per_atom": 43, "magnetic_order": "none"}, "notes_on_the_results": {"notes": ["Without the coupling, neither edge is a threefold level that lies clear of the other bands, so no split-off energy is given.", "The remaining notes are on the crystal's structure and ground state.", "The crystal lies 43 meV per atom above another structure of this formula, one from Alexandria in space group P2_1/c."]}, "run_times": {"this_property": ["r²SCAN+SOC single point with band energies (10 atoms, 4×4×4 k-mesh, with a search for the band edges over many further k-points): 8 s on 16 vCPUs (AMD EPYC)."]}}